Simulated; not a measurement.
{"kind": "the pinning of a ferroelectric domain wall by a point defect", "material": "HfO₂", "phase": "the polar orthorhombic phase (Pca2₁), with its long axis a, its polar and spacer layers of oxygen stacked along b, and its polar axis c. Its non-polar parent is taken as the cubic fluorite", "condition": "on its own relaxed lattice", "wall": "180° wall on (100), with the tetragonal pattern kept and the polar layers in register", "domains": "B is A under the operation (−a,b,−c) about a cation's site of the cubic fluorite. The tetragonal pattern is the oxygen columns' alternating shift along a.", "route": "As the wall moves, each oxygen stays within its own tetrahedron of cations.", "defect": "Y in place of Hf paired with a vacancy of O, with a charge of +1", "site": "at (0.5, 0, 0.5) and (0.25, −0.25, 0.25) of the non-polar parent's cell. The oxygen's site has 3 cation neighbours in A and 3 in B", "method": "Plane-wave PAW DFT at 0 K, with no applied field and no zero-point energy, in our DFT code, whose builds are named with the runs below. The main method is r²SCAN+rVV10, on whose forces the structures were relaxed. The periodic cell has 192 sites and two walls, and is 42 Å long. Its vectors are held at the clean cell's, midway through a step. The defect repeats every 7.1 Å along the wall, one to 51 Å², and every energy is for that area. A uniform background balances its charge, with no correction. Its images make a charged sheet, whose field can attract a wall that is more polarisable than a domain. One wall was put at 6 places, 2.6 Å apart. At each, the defect began on its own site, wherever the switching had carried that, and its diffusion wasn't searched. Deep in a domain the defect lies 11.1 Å or more from either wall. Each time DFT relaxed it, the learned potential PET-MAD then relaxed 11 shaken copies, and DFT tried the lowest other forms that it found, and those from the wall's other places, if any. PET-MAD also relaxed up to 22 starts each time with one nearby oxygen moved by about 1 Å. DFT tried up to three low forms from those, and any like forms from the other places, short of a hop, which lowered none of the structures. Switching carries one part of the defect along, and a wall that leaves it behind wasn't calculated. A wall's stated distance leaves out any slide or lean of under a fifth of a step. At its lowest place, the host's moves and any empty site count from a clean cell whose wall lies only about there, which can shift them by 0.1 Å or more. A climbing elastic band joins each place to the next. It began on the clean wall's path, and on another too where PET-MAD found a lower one from other orders of the moving rows. The values in r²SCAN, PBEsol, LDA and HSE06 are single points on the main method's structures, stretched to each one's own lattice, which tend to agree better than separate relaxations would. Our DFT code's energies are on a shifted 2×2×1 k-mesh, at a cutoff of 540 eV (510 in HSE06). Its search for lower electronic states was on for each of those points, which were closed shells, without spin.", "numerical_checks": "For 55 cases in AlN, GaN and ZnO, a cell of 1.5 or 2 times the area, with longer columns, changed 54 bindings by 0.012 eV on average (7% of their mean size, and 0.15 eV at most, though some under 0.04 eV rose by half or more), and one by 0.22 eV, or 46% (GaN's N vacancy with a charge of +3, which took another form in the wider cell). But the barrier through the defect, less the clean wall's, fell in 46 of the 47 that have one, on average by about 100% of its mean size, and in nine enough to change its sign. For three defects in PbTiO₃, at 2.25 times the area, those two changes were 27% and 87%. For six at HfO₂'s Pbca wall, at twice the area, they were 7% and 104%, and for a charged vacancy the second changed sign. At another of HfO₂'s (010) walls three bindings fell by 8 to 38%, most for a charged vacancy that had held the wall partway through a step. So barriers, and such bindings, hold only for the cell that is named. Other walls of fluorites, and the niobates, hadn't been compared so. In 16 cases VASP's bindings on the same structures differed by 4% on average. Three times as many shaken copies changed none of 15 defects in AlN, HfO₂ and PbTiO₃ by over 1 meV, but shakes can miss a lower form altogether. Only fluorites can have had such starts, and the method says if they did. ", "series": ["The 180° wall on (100), with the tetragonal pattern kept and the polar layers in register, moving so that each oxygen stays within its own tetrahedron of cations, in HfO₂, on its own relaxed lattice, with a defect at (0.5, 0, 0.5) and (0.25, −0.25, 0.25) of the non-polar parent's cell, in a supercell of 192 sites, changing the defect", "The 180° wall on (100), with the tetragonal pattern kept and the polar layers in register, moving so that each oxygen stays within its own tetrahedron of cations, with Y in place of a cation paired with a vacancy of O, with a charge of +1, at (0.5, 0, 0.5) and (0.25, −0.25, 0.25) of the non-polar parent's cell, in a supercell of 192 sites, changing the crystal"], "lab_check": "No measured wall energy, barrier or binding energy was found for HfO₂ or ZrO₂, so these values are unchecked. Of the first twelve 180° walls calculated in Hf₀.₅Zr₀.₅O₂, the main method's lowest is the one that is locally Pbca, which is the one that has been imaged (PMC8814215). That is a weak test, since earlier calculations agree. A preprint's line scans find more La at two of HfO₂'s walls than in the domains (arXiv:2603.15041), and our mark, set beforehand, was that La paired with a vacancy binds by over 0.05 eV at more than half of the walls. It does so at four of the six that were calculated, one of them by only 0.07 eV, and the other two give no binding, since the vacancy hops. That too is weak, as it tests only a sign, and our rule for telling a hop was settled after those runs.", "doubts": ["A free wall's step shifts one domain by 0.7 Å against the other. The fixed cell hinders that, which favours places midway through a step.", "Some of these results are doubtful; see the notes after them."], "frame": "The wall lies in the xy plane, with the domain A above it and B below, and a step moves it upwards, so that B grows. From the non-polar parent, A's cations are shifted against its anions towards +x, and B's towards −x, and at a 90° wall both towards +z as well. A row is a line of atoms along x.", "meanings": "The binding energy is how far the lowest of the wall's places lies below the defect deep in the domain that it prefers. It's about zero or negative for a defect that repels the wall. It's counted from the named site, and another may be far lower even in a domain. The highest climb is the largest rise from any place to a later one as the wall passes, where steps beyond those calculated are taken to have the clean barrier.", "binding_energy_eV": {"r²SCAN+rVV10": 0.586, "r²SCAN": 0.484, "PBEsol": 0.481, "LDA": 0.563, "HSE06": 0.443}, "energy_deep_in_B_less_that_deep_in_A_eV": {"r²SCAN+rVV10": -0.271, "r²SCAN": -0.249, "PBEsol": -0.226, "LDA": -0.242, "HSE06": -0.208}, "clean_wall's_barrier_eV": {"r²SCAN+rVV10": 0.308, "r²SCAN": 0.321, "PBEsol": 0.321, "LDA": 0.316, "HSE06": 0.337}, "highest_climb_to_pass_the_defect_upwards_and_downwards_eV": {"r²SCAN+rVV10": [0.894, 1.165], "r²SCAN": [0.805, 1.054], "PBEsol": [0.801, 1.027], "LDA": [0.879, 1.121], "HSE06": [0.78, 0.988]}, "agreement": "The methods agree on the sign of the defect's binding energy to the wall, and span 24% of the largest value. The methods agree on the sign of the highest climb to pass the defect, in the harder direction, less the clean wall's barrier, and span 24% of the largest value.", "as_the_wall_passes": {"states": ["defect deep in A", "wall 5.9 Å below the pair's middle", "top of band 1", "wall 0.5 Å below the pair's middle", "top of band 2", "wall 4.0 Å above the pair's middle", "top of band 3", "wall 7.2 Å above the pair's middle", "defect deep in B"], "energies_eV": {"r²SCAN+rVV10": [0.0, 0.001, 0.232, -0.857, -0.307, -0.453, -0.036, -0.31, -0.271], "r²SCAN": [0.0, 0.006, 0.256, -0.733, -0.214, -0.401, 0.013, -0.285, -0.249], "PBEsol": [0.0, 0.006, 0.256, -0.706, -0.224, -0.388, 0.027, -0.266, -0.226], "LDA": [0.0, 0.0, 0.238, -0.805, -0.329, -0.446, -0.019, -0.289, -0.242], "HSE06": [0.0, 0.006, 0.267, -0.651, -0.193, -0.383, 0.041, -0.256, -0.208]}}, "in_r²SCAN+rVV10": {"clean_wall_energy_mJ_per_m2": 276, "single_domain": {"lattice_Å": {"a": 5.231, "b": 5.018, "c": 5.043}, "change_of_polarisation_as_the_wall_passes_by_Berry_phases_µC_per_cm2": 108.0}, "deep_in_A": {"Y in place of Hf": {"distances_to_the_nearest_counter_ions_Å": [2.1, 2.18, 2.25, 2.26, 2.27, 2.28, 2.7, 3.48], "Bader_charge": 2.23}, "a vacancy of O": {"distances_of_the_nearest_counter_ions_from_the_empty_site_Å": [2.16, 2.24, 2.37, 3.24]}, "from_the_first_part_to_the_second_Å": [-1.85, 0.91, -0.66], "furthest_move_of_a_host_atom": "O, by 0.47 Å"}, "deep_in_B": {"Y in place of Hf": {"distances_to_the_nearest_counter_ions_Å": [2.18, 2.2, 2.23, 2.25, 2.26, 2.32, 2.96, 3.37], "Bader_charge": 2.22}, "a vacancy of O": {"distances_of_the_nearest_counter_ions_from_the_empty_site_Å": [2.01, 2.33, 2.33, 3.27]}, "from_the_first_part_to_the_second_Å": [-0.7, 1.68, -0.84], "furthest_move_of_a_host_atom": "O, by 0.38 Å"}, "at_the_lowest_of_the_wall's_places": {"Y in place of Hf": {"distances_to_the_nearest_counter_ions_Å": [2.1, 2.16, 2.17, 2.29, 2.31, 2.62, 2.65, 3.28], "Bader_charge": 2.22}, "a vacancy of O": {"distances_of_the_nearest_counter_ions_from_the_empty_site_Å": [1.94, 2.24, 2.36, 2.96]}, "from_the_first_part_to_the_second_Å": [-0.97, 1.47, -0.81], "furthest_move_of_a_host_atom": "O, by 0.50 Å"}}, "from_the_last_filled_level_to_the_first_empty_one_on_the_k-mesh_deep_in_A_deep_in_B_and_at_the_lowest_place_eV": {"about": "The charged sheet bends the bands across this cell, which can narrow these by 1 eV or more, and in a squat cell its images can widen them. So they're neither the crystal's gap nor a lone defect's level.", "r²SCAN+rVV10": [3.2, 3.11, 3.86], "HSE06": [4.23, 4.12, 4.88], "with_the_walls_and_no_defect": {"r²SCAN+rVV10": 4.85, "HSE06": 6.02}}, "structure_in_r²SCAN+rVV10": {"about": "The atoms within 3.9 Å of the first-named part of the defect at the lowest of the wall's places, in Å from it.", "atoms": ["Y 0.000 0.000 0.000", "O 0.832 1.795 0.693", "O -1.253 -1.222 1.259", "O 1.368 -1.177 -1.210", "O 1.343 -1.142 1.458", "O -1.249 -1.343 -1.406", "O -1.620 1.379 1.527", "O 1.505 1.351 -1.706", "O -0.709 0.804 -3.101", "Hf 2.425 -2.373 0.142", "O 0.783 0.861 3.259", "Hf 0.141 -2.509 -2.428", "Hf -2.443 -2.521 0.035", "Hf 0.027 -2.485 2.488", "Hf 0.119 2.595 2.460", "O 0.764 -3.419 0.733", "Hf 2.600 2.497 0.035", "Hf 0.144 2.544 -2.596", "Hf -2.398 -0.128 2.778", "Hf -2.482 -0.187 -2.749", "Hf -2.618 2.644 0.142", "Hf 2.673 -0.096 -2.603", "O -3.187 1.365 -1.591", "O -1.182 3.396 -1.315", "Hf 2.608 -0.126 2.826"]}, "notes_on_the_results": {"doubts": ["At 2 of its places the flat wall was no minimum, and all or part of it moved with no barrier.", "The clean barrier in this cell is 12% below that of the same wall in its narrowest cell, for equal areas."]}, "run_times": ["r²SCAN+rVV10 relaxation of the unit cell in our DFT code, with starts or steps proposed by the learned potential PET-MAD, and its Berry phases (12 atoms): 73 s on 8 vCPUs (AMD EPYC).", "r²SCAN+rVV10 relaxations and elastic bands of a clean wall in our DFT code, with starts or steps proposed by the learned potential PET-MAD (96 atoms): 3,454 s on 8 vCPUs (AMD EPYC).", "r²SCAN+rVV10 single points in our DFT code, with a search for lower electronic states (96 atoms): 697 s on 8 vCPUs (AMD EPYC).", "r²SCAN+rVV10 relaxations and elastic bands of the clean wall in the defect's cell, in our DFT code, with starts or steps proposed by the learned potential PET-MAD (192 atoms): 2,606 s on 32 vCPUs (AMD EPYC).", "r²SCAN+rVV10 relaxations of the defect with the wall at one place, in our DFT code, with starts or steps proposed by the learned potential PET-MAD, 8 runs (191 atoms): 485 to 1,156 s each on 16 vCPUs (AMD EPYC, Intel Xeon).", "r²SCAN+rVV10 relaxations in our DFT code, where the defect's forms at the wall's places differed, from each other's (191 atoms): 2,843 s on 16 vCPUs (AMD EPYC).", "a search by the learned potential PET-MAD for forms of the defect with one anion moved far, and r²SCAN+rVV10 relaxations in our DFT code of any low ones, 8 runs: 221 to 698 s each on 16 vCPUs (AMD EPYC, Intel Xeon).", "r²SCAN+rVV10 elastic bands of one step of the wall, in our DFT code, with starts or steps proposed by the learned potential PET-MAD, 3 runs (191 atoms): 2,878 to 4,207 s each on 16 vCPUs (Intel Xeon).", "r²SCAN+rVV10 single points in our DFT code, with a search for lower electronic states, 2 runs (191 to 192 atoms): 1,169 to 2,045 s each on 16 vCPUs (AMD EPYC).", "r²SCAN relaxation of the unit cell in our DFT code, with starts or steps proposed by the learned potential PET-MAD, and its Berry phases (12 atoms): 61 s on 8 vCPUs (AMD EPYC).", "r²SCAN single points in our DFT code, with a search for lower electronic states, 2 runs (191 to 192 atoms): 1,146 to 1,768 s each on 16 vCPUs (AMD EPYC).", "PBEsol relaxation of the unit cell in our DFT code, with starts or steps proposed by the learned potential PET-MAD, and its Berry phases (12 atoms): 63 s on 8 vCPUs (AMD EPYC).", "PBEsol single points in our DFT code, with a search for lower electronic states, 2 runs (191 to 192 atoms): 296 to 1,598 s each on 16 vCPUs (AMD EPYC, Intel Xeon).", "LDA relaxation of the unit cell in our DFT code, with starts or steps proposed by the learned potential PET-MAD, and its Berry phases (12 atoms): 55 s on 8 vCPUs (AMD EPYC).", "LDA single points in our DFT code, with a search for lower electronic states, 2 runs (191 to 192 atoms): 282 to 508 s each on 16 vCPUs (AMD EPYC).", "HSE06 relaxation of the unit cell in our DFT code, with starts or steps proposed by the learned potential PET-MAD (12 atoms): 63 s on 8 vCPUs (AMD EPYC).", "HSE06 single points in our DFT code, with a search for lower electronic states, 2 runs (191 to 192 atoms): 195 to 241 s each on one H100."]}